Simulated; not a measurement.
{"formula": "ZnSe", "space_group": "F-43m", "property": "a first look at the phonon spectrum and its stability", "method": {"name": "harmonic phonons in a learned potential, starting from the crystal as relaxed in r²SCAN", "program": "the learned potential PET-MAD", "settings": {"potential": "PET-MAD"}, "run_in": "PET-MAD", "by_quantity": ["standard entropy: PET-MAD, harmonic, on a structure that the potential relaxed and DFT didn't, at 298 K", "heat capacity: PET-MAD, harmonic, at constant volume, on a structure that the potential relaxed and DFT didn't, at 298 K", "highest phonon at Γ without LO–TO splitting: PET-MAD, harmonic, on a structure that the potential relaxed and DFT didn't"], "in_general": "The potential, and not DFT, relaxes the crystal. Force constants come from moving each atom in a supercell. A potential has no electric fields or spins, so the LO–TO splitting is missing. In PET-MAD, 14 of 217 non-magnetic crystals known at room temperature have imaginary modes, and nine in ten of the stable ones' entropies lie within 8% of measured ones (CRC Handbook; Robie and Hemingway, 1995). The potential gives the forces, and no DFT is run. Our own scripts relax the crystal, and find the force constants and frequencies at the calculated wavevectors. phonopy interpolates, and the scripts sum over its modes."}, "notes": ["Harmonic phonons in the learned potential PET-MAD, which learned r²SCAN, from moving each atom in a supercell at least 16 Å across. The potential itself relaxed the crystal, to 22.74 Å³ per atom, and every value here is for that structure, which DFT didn't relax. The potential has no electric fields, so a polar insulator's LO–TO splitting is missing, and the top of its spectrum may be too low.", "Dispersion: every mode's frequency in cm⁻¹ along three lines from Γ, in the reciprocal axes of the conventional cell, up to the wave that doubles the primitive cell. A point with * is interpolated."], "values": {"has_no_imaginary_phonon_by_a_learned_potential": true, "lowest_optical_phonon_at_Γ_(negative_if_imaginary)_by_a_learned_potential_in_cm⁻¹": 208, "highest_phonon_at_Γ_without_the_LO_shift_by_a_learned_potential_in_cm⁻¹": 208, "lowest_phonon_among_the_waves_that_double_the_cell_(negative_if_imaginary)_by_a_learned_potential_in_cm⁻¹": 58, "most_imaginary_phonon_(negative_or_0_if_there_is_none)_by_a_learned_potential_in_cm⁻¹": 0, "top_of_the_phonon_spectrum_by_a_learned_potential_in_cm⁻¹": 235, "mean_phonon_frequency_by_a_learned_potential_in_cm⁻¹": 154, "ratio_of_the_lowest_phonon_gap's_upper_edge_to_its_lower_(1_if_there_is_no_gap)_by_a_learned_potential": 1, "zero-point_energy_by_a_learned_potential_in_meV_per_atom": 28.7, "vibrational_entropy_at_298_K_by_a_learned_potential_in_J/(K·mol_of_atoms)": 35.9, "harmonic_heat_capacity_at_298_K_by_a_learned_potential_in_J/(K·mol_of_atoms)": 23.7}, "structure": {"cell": {"a": 5.666}, "sites": [["Zn", "4a", 0, 0, 0], ["Se", "4c", 0.25, 0.25, 0.25]], "relaxed_in": "r²SCAN", "starting_structure": "a measured one from the Crystallography Open Database"}, "notes_on_the_results": {"notes": ["Stability: no mode is imaginary at the wavevectors that were calculated, and the interpolation finds none between them, though it can miss a weak instability to a uniform strain.", "At Γ the optical modes are at 208 (×3) cm⁻¹. The whole spectrum's top is 235 cm⁻¹.", "On the zone's boundary, where a wave doubles the cell, the lowest mode at each point is 58 cm⁻¹ at L and 75 cm⁻¹ at X. The softest has 51% of its kinetic energy on Zn and 49% on Se, and moves the atoms mostly across the wavevector. Zn moves furthest.", "The spectrum has no gap wider than 6 cm⁻¹.", "The mean frequency is 154 cm⁻¹. By element it is 148 for Zn and 160 for Se. At 298 K the root-mean-square displacement along one axis is 0.111 Å for Zn and 0.098 Å for Se.", "The zero-point energy is 28.7 meV per atom, and the vibrational free energy, with it, is −30 meV per atom at 298 K, −172 at 600 K and −419 at 1000 K. At 298 K the entropy is 35.9 and the heat capacity at constant volume 23.7 J/(K·mol of atoms), which is 95% of 3R. These leave out anharmonicity, thermal expansion and any part of the electrons or spins.", "Along (ζ, 0, 0), ζ = 0: 0 (×3), 208 (×3); ζ = 1/4*: 35 (×2), 60, 209 (×2), 222; ζ = 1/2: 62 (×2), 114, 208 (×2), 235; ζ = 3/4*: 73 (×2), 159, 209 (×2), 223; ζ = 1: 75 (×2), 192, 198, 211 (×2).", "Along (ζ, ζ, 0), ζ = 0: as above; ζ = 1/4*: 34, 54, 87, 208, 210, 228; ζ = 1/2: 64, 89, 142, 204, 206, 227; ζ = 3/4*: 76, 92, 175, 190, 209, 221; ζ = 1: 75 (×2), 192, 198, 211 (×2).", "Along (ζ, ζ, ζ), ζ = 0: as above; ζ = 1/8*: 24 (×2), 59, 208 (×2), 220; ζ = 1/4: 45 (×2), 111, 207 (×2), 233; ζ = 3/8*: 56 (×2), 152, 207 (×2), 226; ζ = 1/2: 58 (×2), 173, 208 (×2), 212."]}, "run_times": {"this_calculation": ["The learned potential PET-MAD, relaxation, and finite-displacement phonons in a supercell (128 atoms, 12 displacements): 19 s on 4 vCPUs (AMD EPYC).", "phonopy, phonon spectrum and thermal properties from given force constants (2 atoms): 2 s on 4 vCPUs (AMD EPYC).", "phonopy, phonon dispersion from given force constants (2 atoms): 2 s on 4 vCPUs (AMD EPYC).", "Together these used 92 vCPU-seconds."]}}